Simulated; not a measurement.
{"formula": "SrCrVO5", "space_group": "C2/c", "property": "band gap", "method": {"name": "HSE06, without phonons or spin–orbit coupling", "program": "dft", "known_error": "In our tests on 44 magnetic insulators of 3d metals, HSE06 missed the measured gap, mostly an edge of absorption, by 0.7 eV on average, and was usually too wide."}, "notes": ["HSE06's band edges were sought on its k-mesh, at points where the ground state's bands lie at or near their edges, and where its own levels pointed to a narrower gap. So a place that symmetry doesn't fix is usually taken from those bands, and is only rough.", "Coordinates of k are in the reciprocal axes of the conventional cell.", "The remaining notes are on the crystal's structure and ground state.", "r²SCAN+U can choose the wrong magnetic order, or give one to a crystal that really has none."], "structure": {"cell": {"a": 6.864, "b": 9.081, "c": 7.202, "beta": 113.58}, "sites": [["Sr", "4e", 0, 0.3234, 0.25], ["Cr", "4a", 0, 0, 0], ["V", "4e", 0, 0.6861, 0.25], ["O", "4e", 0, 0.0634, 0.25], ["O", "8f", 0.0989, 0.2064, 0.61], ["O", "8f", 0.1901, 0.4283, 0.9108]], "relaxed_in": "r²SCAN+U (U = 1 eV on Cr and 1 eV on V)", "starting_structure": "a calculated one from the Alexandria database"}, "values": {"band_gap_eV": 2.18, "gap_type": "indirect", "valence_top_at": "zone-boundary point k = (0, 1, 0.5)", "conduction_bottom_at": "Γ", "least_direct_gap_eV": 2.4, "least_direct_gap_at": "near k = (0.18, 0.06, −0.36)", "sizes_of_the_largest_moments_within_atomic_spheres_μB": {"Cr": 2.31}}, "ground_state": {"method": "r²SCAN+U", "program": "dft", "energy_above_hull_meV_per_atom": 76, "band_gap_eV": 0.92, "magnetic_order": "antiferromagnetic"}, "run_times": {"this_property": ["HSE06 single point with band energies (16 atoms, 45 k-points, bands at 7 k-points, spin-polarised): 47 s on 16 vCPUs (AMD EPYC)."]}}